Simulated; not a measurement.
{"formula": "C12H17NOZn", "space_group": "P-1", "property": "electric field gradients and quadrupole couplings", "method": {"name": "r²SCAN+rVV10", "program": "dft", "known_error": "In our tests on 74 crystals, 83 quadrupole couplings of various elements lay typically 10% from the measured ones, and within 25% four times in five, though small ones can be far off."}, "notes": ["The gradients are for atoms at rest. Vzz is the tensor's principal value of largest size. A coupling is the size of eQVzz/h, for the isotope's tabulated quadrupole moment Q (Stone, IAEA, INDC(NDS)-0833, 2021). A site's number counts its element's sites in the structure's order.", "Our tests had no ²H, and no ¹⁴N in a molecule. Where water or a CH₃, NH₃ or NH₄ group turns, a measured coupling is an average, and can be far smaller.", "The remaining notes are on the crystal's structure and ground state.", "In a crystal of molecules, the gap in r²SCAN+rVV10 was typically 35 to 45% narrower than by G₀W₀ in our tests."], "caution": "Some of these results are doubtful; see the notes after them.", "structure": {"cell": {"a": 8.044, "b": 8.662, "c": 9.383, "alpha": 78.23, "beta": 88.41, "gamma": 60.96}, "sites": [["N", "2i", 0.1896, 0.1241, 0.3429], ["H", "2i", 0.0639, 0.6821, 0.2634], ["H", "2i", 0.0946, 0.4598, 0.8027], ["H", "2i", 0.1277, 0.7699, 1.0065], ["H", "2i", 0.1134, 0.3314, 0.0661], ["H", "2i", 0.1389, 0.0294, 0.0957], ["H", "2i", 0.242, 0.5711, 0.9392], ["H", "2i", 0.2827, 0.9094, 0.8217], ["H", "2i", 0.27, 0.3662, 0.1683], ["H", "2i", 0.3156, 0.8398, 0.2206], ["H", "2i", 0.3607, 0.4726, 0.7063], ["H", "2i", 0.3777, 0.6369, 0.0294], ["H", "2i", 0.3544, 0.2478, 0.0264], ["H", "2i", 0.3968, 0.7081, 0.7594], ["H", "2i", 0.38, 0.933, 0.0568], ["H", "2i", 0.4611, 0.0256, 0.2628], ["H", "2i", 0.4704, 0.1825, 0.3766], ["H", "2i", 0.4645, 0.6698, 0.4795], ["Zn", "2i", 0.0488, 0.8887, 0.6614], ["C", "2i", 0.0531, 0.3102, 0.6719], ["C", "2i", 0.0727, 0.2238, 0.5577], ["C", "2i", 0.1507, 0.3933, 0.7125], ["C", "2i", 0.2135, 0.1951, 0.4475], ["C", "2i", 0.2528, 0.6886, 0.9523], ["C", "2i", 0.2659, 0.7958, 0.8051], ["C", "2i", 0.2595, 0.2704, 0.1146], ["C", "2i", 0.2852, 0.9656, 0.1446], ["C", "2i", 0.3068, 0.4014, 0.6561], ["C", "2i", 0.3107, 0.0921, 0.2213], ["C", "2i", 0.3671, 0.2319, 0.4555], ["C", "2i", 0.4064, 0.3215, 0.5429], ["O", "2i", 0.0438, 0.8383, 0.4555]], "relaxed_in": "r²SCAN+rVV10", "starting_structure": "a measured one from the Crystallography Open Database"}, "values": {"sites": {"N": {"Vzz_1e21_V_per_m2": 4.69, "asymmetry": 0.58, "Vzz_axis": "at 32° to its shortest bond (to C)", "isotope": "14N", "quadrupole_coupling_size_MHz": 2.32, "highest_NQR_line_MHz": 2.07}, "H1": {"Vzz_1e21_V_per_m2": 2.84, "asymmetry": 0.08, "isotope": "2H", "quadrupole_coupling_size_MHz": 0.196, "highest_NQR_line_MHz": 0.151}, "H2": {"Vzz_1e21_V_per_m2": 2.85, "asymmetry": 0.07, "isotope": "2H", "quadrupole_coupling_size_MHz": 0.197, "highest_NQR_line_MHz": 0.151}, "H3": {"Vzz_1e21_V_per_m2": 2.82, "asymmetry": 0.03, "isotope": "2H", "quadrupole_coupling_size_MHz": 0.195, "highest_NQR_line_MHz": 0.147}, "H4": {"Vzz_1e21_V_per_m2": 2.78, "asymmetry": 0.02, "isotope": "2H", "quadrupole_coupling_size_MHz": 0.192, "highest_NQR_line_MHz": 0.145}, "H5": {"Vzz_1e21_V_per_m2": 2.78, "asymmetry": 0.03, "isotope": "2H", "quadrupole_coupling_size_MHz": 0.192, "highest_NQR_line_MHz": 0.145}, "H6": {"Vzz_1e21_V_per_m2": 2.83, "asymmetry": 0.02, "isotope": "2H", "quadrupole_coupling_size_MHz": 0.196, "highest_NQR_line_MHz": 0.148}, "H7": {"Vzz_1e21_V_per_m2": 2.82, "asymmetry": 0.07, "isotope": "2H", "quadrupole_coupling_size_MHz": 0.195, "highest_NQR_line_MHz": 0.15}, "H8": {"Vzz_1e21_V_per_m2": 2.8, "asymmetry": 0.03, "isotope": "2H", "quadrupole_coupling_size_MHz": 0.194, "highest_NQR_line_MHz": 0.147}, "H9": {"Vzz_1e21_V_per_m2": 2.82, "asymmetry": 0.02, "isotope": "2H", "quadrupole_coupling_size_MHz": 0.195, "highest_NQR_line_MHz": 0.147}, "H10": {"Vzz_1e21_V_per_m2": 2.86, "asymmetry": 0.09, "isotope": "2H", "quadrupole_coupling_size_MHz": 0.197, "highest_NQR_line_MHz": 0.153}, "H11": {"Vzz_1e21_V_per_m2": 2.76, "asymmetry": 0.02, "isotope": "2H", "quadrupole_coupling_size_MHz": 0.19, "highest_NQR_line_MHz": 0.144}, "H12": {"Vzz_1e21_V_per_m2": 2.82, "asymmetry": 0.03, "isotope": "2H", "quadrupole_coupling_size_MHz": 0.195, "highest_NQR_line_MHz": 0.148}, "H13": {"Vzz_1e21_V_per_m2": 2.85, "asymmetry": 0.08, "isotope": "2H", "quadrupole_coupling_size_MHz": 0.197, "highest_NQR_line_MHz": 0.152}, "H14": {"Vzz_1e21_V_per_m2": 2.84, "asymmetry": 0.03, "isotope": "2H", "quadrupole_coupling_size_MHz": 0.196, "highest_NQR_line_MHz": 0.148}, "H15": {"Vzz_1e21_V_per_m2": 2.61, "asymmetry": 0.04, "isotope": "2H", "quadrupole_coupling_size_MHz": 0.18, "highest_NQR_line_MHz": 0.137}, "H16": {"Vzz_1e21_V_per_m2": 2.84, "asymmetry": 0.1, "isotope": "2H", "quadrupole_coupling_size_MHz": 0.197, "highest_NQR_line_MHz": 0.152}, "H17": {"Vzz_1e21_V_per_m2": 2.76, "asymmetry": 0.07, "isotope": "2H", "quadrupole_coupling_size_MHz": 0.19, "highest_NQR_line_MHz": 0.146}, "Zn": {"Vzz_1e21_V_per_m2": -17.0, "asymmetry": 0.36, "isotope": "67Zn", "quadrupole_coupling_size_MHz": 50.0, "highest_NQR_line_MHz": 14.7}, "C1": {"Vzz_1e21_V_per_m2": 2.05, "asymmetry": 0.19}, "C2": {"Vzz_1e21_V_per_m2": -3.07, "asymmetry": 0.94}, "C3": {"Vzz_1e21_V_per_m2": 3.55, "asymmetry": 0.15}, "C4": {"Vzz_1e21_V_per_m2": 2.92, "asymmetry": 0.3}, "C5": {"Vzz_1e21_V_per_m2": 0.33, "asymmetry": 0.14}, "C6": {"Vzz_1e21_V_per_m2": -1.47, "asymmetry": 0.51}, "C7": {"Vzz_1e21_V_per_m2": 0.53, "asymmetry": 0.31}, "C8": {"Vzz_1e21_V_per_m2": 0.52, "asymmetry": 0.43}, "C9": {"Vzz_1e21_V_per_m2": 2.4, "asymmetry": 0.13}, "C10": {"Vzz_1e21_V_per_m2": 2.29, "asymmetry": 0.3}, "C11": {"Vzz_1e21_V_per_m2": 2.42, "asymmetry": 0.39}, "C12": {"Vzz_1e21_V_per_m2": 3.53, "asymmetry": 0.06}, "O": {"Vzz_1e21_V_per_m2": -12.6, "asymmetry": 0.88, "isotope": "17O", "quadrupole_coupling_size_MHz": 7.81, "highest_NQR_line_MHz": 2.11}}}, "ground_state": {"method": "r²SCAN+rVV10", "program": "dft", "energy_above_hull_meV_per_atom": 166, "magnetic_order": "none"}, "notes_on_the_results": {"notes": ["By Löwdin's projections, N's p orbital along the axis of Vzz holds 1.14 electrons, and the two across it 1.48 each on average. These counts move charge from anions to cations, so they compare only between sites with like neighbours, and to about 0.03 electron. In our tests such counts followed large changes of a gradient, but not always those of about 10%.", "Where the asymmetry is near 1, Vzz's sign and axis say little.", "The remaining notes are on the crystal's structure and ground state.", "Its volume ends 7% smaller than in the measured structure from which it began. The calculation leaves out thermal and zero-point expansion."]}, "run_times": {"this_property": ["r²SCAN+rVV10 single point with electric field gradients (64 atoms, 80 k-points): 25 s on 16 vCPUs (AMD EPYC).", "r²SCAN+rVV10 single point (64 atoms, 80 k-points): 36 s on 16 vCPUs (AMD EPYC).", "Together these used 16 vCPU-minutes."]}}